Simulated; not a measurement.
{"formula": "BaAg2SnSe3S", "space_group": "P1", "property": "phonon spectrum", "method": {"name": "harmonic phonons by finite displacements in r²SCAN+rVV10", "program": "The DFT code for the forces and phonopy 4.13 for the dynamical matrices, with our own scripts for the force constants, their interpolation and the sums", "known_error": "In our tests of r²SCAN on insulators without moments, the highest optical frequency at Γ, without any longitudinal shift, was typically 1.3% from the measured one (91 crystals) and the entropy at 298 K 1.2% (62), with nine in ten within about 6 and 4%, but one soft polar mode was 30% too low. Those tests had phonopy's usual interpolation, and not this one, which hasn't been tested against measurement. It's least sure for the softest sound waves, which it can make too stiff or too soft, and so for the displacements, above all in layers, chains or molecules."}, "notes": ["The force constants are from frozen waves at 8 distinct wavevectors, on a superlattice that is at least 13 Å across.", "The LO–TO splitting is from Born charges and ε∞ found by perturbation theory with r²SCAN.", "The optical frequencies at Γ are without the shift of the longitudinal modes.", "The sums over the modes are given whether or not the crystal survives to each temperature, and leave out anharmonicity and thermal expansion.", "An instability between the calculated wavevectors could be missed, as could a weak one to a uniform strain.", "The Debye temperature is that of a Debye spectrum with the same mean frequency, and can lie far from the usual one, which rests on the sound waves.", "Wavevectors q are in the reciprocal axes of the conventional cell.", "The values leave out spin–orbit coupling.", "The remaining notes are on the crystal's structure and ground state.", "r²SCAN+rVV10 puts Cu's and Ag's filled d levels too high, so such a compound's gap is typically 0.6 to 1.1 eV too narrow, and can close."], "structure": {"cell": {"a": 6.548, "b": 6.554, "c": 6.588, "alpha": 114.93, "beta": 111.56, "gamma": 101.66}, "sites": [["Ag", "1a", 0, 0, 0], ["Ag", "1a", 0.3433, 0.345, 0.9649], ["Ba", "1a", 0.679, 0.1716, 0.4743], ["Sn", "1a", 0.172, 0.6846, 0.4747], ["Se", "1a", 0.2008, 0.7072, 0.8784], ["Se", "1a", 0.5437, 0.6413, 0.4636], ["Se", "1a", 0.8009, 0.3023, 0.0711], ["S", "1a", 0.156, 0.0539, 0.4882]], "relaxed_in": "r²SCAN+rVV10", "starting_structure": "a calculated one from the Open Quantum Materials Database"}, "values": {"has_imaginary_modes": false, "highest_frequency_cm-1": 351, "optical_frequencies_at_gamma_cm-1": [36, 42, 46, 51, 63, 65, 74, 88, 102, 109, 110, 122, 143, 149, 158, 196, 208, 229, 237, 247, 337], "highest_longitudinal_frequency_at_gamma_cm-1": 351, "frequencies_at_zone_boundary_cm-1": {"q = (1/2, 1/2, 0)": [29, 36, 36, 38, 42, 55, 61, 62, 75, 78, 90, 94, 104, 108, 120, 146, 155, 157, 196, 211, 232, 241, 246, 341], "q = (1/2, 1/2, 1/2)": [29, 33, 36, 48, 60, 61, 63, 67, 70, 90, 96, 97, 100, 107, 113, 125, 153, 169, 200, 213, 232, 244, 251, 341], "q = (1/2, 0, 0)": [30, 34, 40, 46, 51, 53, 58, 64, 71, 72, 90, 93, 102, 117, 123, 135, 156, 164, 198, 209, 236, 241, 249, 337], "q = (0, 1/2, 1/2)": [31, 36, 38, 46, 53, 55, 60, 65, 69, 78, 91, 96, 101, 108, 122, 141, 149, 159, 198, 208, 235, 240, 248, 343], "q = (0, 0, 1/2)": [32, 37, 38, 40, 43, 57, 63, 66, 72, 78, 92, 94, 96, 113, 119, 143, 151, 159, 198, 211, 230, 240, 254, 338], "q = (0, 1/2, 0)": [34, 36, 40, 45, 51, 56, 61, 67, 70, 74, 89, 91, 97, 107, 125, 143, 152, 158, 197, 212, 234, 241, 244, 343], "q = (1/2, 0, 1/2)": [34, 35, 39, 44, 49, 58, 63, 64, 67, 74, 84, 88, 99, 115, 122, 147, 158, 160, 197, 209, 236, 241, 251, 337]}, "dispersion_cm-1": {"(ζ, 0, 0)": {"ζ = 0": [0, 0, 0, 37, 42, 46, 51, 64, 70, 75, 89, 102, 109, 113, 122, 144, 153, 168, 198, 208, 232, 246, 249, 338], "ζ = 1/8*": [12, 14, 22, 37, 43, 46, 51, 64, 70, 74, 87, 102, 110, 113, 122, 143, 154, 167, 198, 208, 232, 245, 249, 337], "ζ = 1/4*": [23, 26, 36, 39, 46, 48, 55, 63, 69, 73, 84, 100, 109, 115, 122, 139, 155, 165, 198, 209, 234, 243, 249, 337], "ζ = 3/8*": [29, 32, 39, 43, 49, 52, 60, 64, 68, 72, 85, 97, 105, 117, 123, 136, 155, 164, 198, 209, 235, 242, 249, 337], "ζ = 1/2": [30, 34, 40, 46, 51, 53, 58, 64, 71, 72, 90, 93, 102, 117, 123, 135, 156, 164, 198, 209, 236, 241, 249, 337]}, "(0, ζ, 0)": {"ζ = 0": [0, 0, 0, 36, 42, 47, 51, 63, 65, 74, 89, 102, 109, 113, 128, 144, 150, 161, 200, 208, 235, 238, 247, 347], "ζ = 1/8*": [14, 15, 26, 38, 43, 49, 51, 64, 66, 73, 88, 98, 107, 113, 127, 144, 150, 161, 199, 209, 235, 238, 247, 347], "ζ = 1/4*": [24, 27, 39, 43, 50, 53, 55, 62, 66, 71, 85, 93, 104, 113, 124, 144, 152, 159, 199, 210, 235, 239, 245, 345], "ζ = 3/8*": [31, 33, 39, 47, 52, 55, 60, 64, 69, 74, 82, 93, 99, 109, 124, 143, 152, 158, 197, 211, 234, 241, 244, 344], "ζ = 1/2": [34, 36, 40, 45, 51, 56, 61, 67, 70, 74, 89, 91, 97, 107, 125, 143, 152, 158, 197, 212, 234, 241, 244, 343]}, "(0, 0, ζ)": {"ζ = 0": [0, 0, 0, 36, 43, 47, 52, 64, 67, 75, 88, 102, 109, 119, 123, 143, 149, 159, 196, 208, 237, 247, 251, 337], "ζ = 1/8*": [13, 15, 28, 38, 43, 48, 53, 63, 68, 73, 87, 100, 107, 116, 124, 144, 149, 159, 197, 208, 237, 245, 252, 337], "ζ = 1/4*": [24, 27, 39, 43, 46, 55, 59, 63, 67, 70, 85, 97, 102, 114, 123, 144, 151, 159, 197, 209, 235, 242, 253, 337], "ζ = 3/8*": [32, 35, 37, 41, 44, 58, 64, 64, 70, 76, 86, 95, 97, 114, 121, 143, 151, 159, 198, 211, 232, 240, 253, 338], "ζ = 1/2": [32, 37, 38, 40, 43, 57, 63, 66, 72, 78, 92, 94, 96, 113, 119, 143, 151, 159, 198, 211, 230, 240, 254, 338]}}, "density_of_states": {"bin_width_cm-1": 20, "percent_of_modes": [0, 12, 15, 14, 9, 9, 5, 9, 2, 4, 4, 5, 8, 0, 0, 0, 2, 2]}, "mean_frequency_cm-1": 123, "mean_frequency_by_element_cm-1": {"Ag": 74, "Ba": 76, "Sn": 146, "Se": 134, "S": 216}, "debye_temperature_of_the_mean_frequency_K": 237, "widest_gap_cm-1": 83, "branch_groups": [{"branches": 18, "range_cm-1": [0, 173], "kinetic_energy_percent": {"Se": 36, "Ag": 29, "Ba": 17, "Sn": 10}}, {"branches": 2, "range_cm-1": [196, 214], "kinetic_energy_percent": {"Se": 64, "Ag": 25}}, {"branches": 3, "range_cm-1": [229, 254], "kinetic_energy_percent": {"Se": 39, "Sn": 29, "S": 25}}, {"branches": 1, "range_cm-1": [337, 351], "kinetic_energy_percent": {"S": 81, "Sn": 18}}], "zero_point_energy_meV_per_atom": 23.0, "vibrational_free_energy_meV_per_atom": {"50 K": 21, "100 K": 13, "200 K": -15, "298 K": -56, "600 K": -223, "1000 K": -505}, "vibrational_entropy_J_per_K_mol_atoms": {"50 K": 9.1, "100 K": 20.0, "200 K": 34.7, "298 K": 44.0, "600 K": 61.1, "1000 K": 73.8}, "isochoric_heat_capacity_J_per_K_mol_atoms": {"50 K": 12.3, "100 K": 18.8, "200 K": 22.9, "298 K": 23.9, "600 K": 24.7, "1000 K": 24.8}, "isochoric_specific_heat_at_298_K_J_per_g_K": 0.259, "mean_on_site_force_constant_N_per_m": {"Ag": 56, "Ba": 53, "Sn": 208, "Se": 103, "S": 104}, "rms_displacement_along_one_axis_at_298_K_Å": {"Ag": 0.178, "Ba": 0.123, "Sn": 0.11, "Se": 0.122, "S": 0.123}, "rms_displacement_along_one_axis_at_0_K_Å": {"Ag": 0.055, "Ba": 0.044, "Sn": 0.04, "Se": 0.047, "S": 0.057}, "rms_displacement_by_axis_at_298_K_Å": {"Ag": {"a": 0.171, "b": 0.173, "c": 0.185}, "Ba": {"a": 0.128, "b": 0.121, "c": 0.119}, "Sn": {"a": 0.112, "b": 0.109, "c": 0.109}, "Se": {"a": 0.123, "b": 0.125, "c": 0.123}, "S": {"a": 0.13, "b": 0.11, "c": 0.122}}}, "ground_state": {"method": "r²SCAN+rVV10", "program": "dft", "energy_above_hull_meV_per_atom": 4, "magnetic_order": "none"}, "notes_on_the_results": {"notes": ["For the interpolation, each force constant, apart from the dipoles' part, which is summed by Ewald's method, is shared among its pair's periodic images, with weights that fall as the seventh power of their distance, and the shares are then adjusted to meet Born and Huang's conditions of rotational invariance and zero stress. That leaves the modes at the superlattice's own wavevectors as they were calculated.", "The zone's boundary is listed only where a wave doubles the cell. The softest mode there has 58% of its kinetic energy on Ag and 30% on Se. Ag moves furthest.", "The dispersion's lines are in the reciprocal axes of the conventional cell, and run from Γ up to the wave that doubles the primitive cell. A point with * is interpolated, which is least sure for the lowest branches, and can make a real mode imaginary, or an imaginary one real. At ζ = 0 the longitudinal modes have their shift for that direction."]}, "run_times": {"this_property": ["r²SCAN+rVV10 single point, 226 runs: from 19 s (8 atoms, 384 k-points) to 73 s (16 atoms, 192 k-points) on 16 vCPUs, summing to 2.7 h.", "r²SCAN DFPT permittivity and Born charges with their ground state (8 atoms, 6×6×6 k-mesh, further k-points of its own for the field's response): 2.2 min on 16 vCPUs (AMD EPYC).", "phonopy, phonon spectrum and thermal properties from given force constants (8 atoms): 4 s on 4 vCPUs (AMD EPYC).", "phonopy, phonon spectrum and thermal properties from given force constants (8 atoms): 13 s on 1 vCPU (Intel Xeon).", "phonopy, phonon density of states from given force constants (8 atoms): 5 s on 1 vCPU (Intel Xeon).", "phonopy, phonon dispersion from given force constants (8 atoms): 1 s on 1 vCPU (Intel Xeon).", "Together these used 44 vCPU-hours."]}}